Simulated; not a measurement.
{"formula": "Ca4N2Se", "space_group": "Cmcm", "property": "spin–orbit splittings at the band edges", "method": {"name": "r²SCAN with spin–orbit coupling", "program": "dft", "known_error": "In our tests on 11 semiconductors with no atom heavier than tellurium, r²SCAN's split-off energies were typically 5% under the measured ones (in Carrier and Wei, arXiv:cond-mat/0403409), while its gaps are usually too narrow, and its spin splittings have had only one test against measurement (Sakano et al., arXiv:1205.3005)."}, "notes": ["The bands, and so the gap, were made self-consistent with spin–orbit coupling, with no atom moved.", "The crystal has an inversion, which with time reversal keeps every level twofold, so no band's spins are split.", "Coordinates of k are in the reciprocal axes of the conventional cell.", "The remaining notes are on the crystal's structure and ground state.", "The gap in r²SCAN is typically 20 to 30% too narrow, by our tests."], "structure": {"cell": {"a": 3.726, "b": 12.219, "c": 12.126}, "sites": [["Ca", "4a", 0, 0, 0], ["Ca", "4c", 0, 0.4363, 0.25], ["Ca", "8f", 0, 0.2626, 0.6007], ["N", "8f", 0, 0.3629, 0.0684], ["Se", "4c", 0, 0.1111, 0.25]], "relaxed_in": "r²SCAN", "starting_structure": "a calculated one from the Alexandria database"}, "values": {"r²SCAN_gap_without_the_coupling_eV": 1.25, "r²SCAN_gap_with_the_coupling_eV": 1.25, "valence_top_at": "zone-boundary point k = (0, 1, 0)", "conduction_bottom_at": "Γ", "valence_spin_splitting_meV": 0, "valence_spin_splitting_coefficient_α_eV_Å": 0, "conduction_spin_splitting_meV": 0, "conduction_spin_splitting_coefficient_α_eV_Å": 0}, "ground_state": {"method": "r²SCAN", "program": "dft", "energy_above_hull_meV_per_atom": 42, "magnetic_order": "none"}, "notes_on_the_results": {"notes": ["Without the coupling, neither edge is a threefold level that lies clear of the other bands, so no split-off energy is given."]}, "run_times": {"this_property": ["r²SCAN+SOC single point with band energies (14 atoms, 40 k-points, with a search for the band edges over many further k-points): 33 s on 16 vCPUs (AMD EPYC)."]}}